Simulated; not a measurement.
{"formula": "La2RuPt3As4", "space_group": "P-4m2", "property": "electric field gradients and quadrupole couplings", "method": {"name": "r²SCAN", "program": "dft", "known_error": "In our tests on 74 crystals, none a known magnet or with a U, 83 quadrupole couplings lay typically 10% from the measured ones, but small ones can be far off, and in four salts with nearly degenerate d orbitals Fe's Mössbauer splittings were mostly 1.6 to 3 times too large."}, "notes": ["The gradients are for atoms at rest. Vzz is the tensor's principal value of largest size. A coupling is the size of eQVzz/h, for the isotope's tabulated quadrupole moment Q (Stone, IAEA, INDC(NDS)-0833, 2021). A site's number counts its element's sites in the structure's order.", "Spin–orbit coupling is left out, which can move the gradients at and beside Pt. In our tests it moved some heavy elements' by next to nothing, and Bi's in Bi₂Se₃ by over half.", "The gradients are those of the magnetic state, whose order, uneven filling of the orbitals or slight distortion can give a site a gradient or an asymmetry that the structure's symmetry forbids. Where it makes a site's atoms differ, the largest is given. An NQR line leaves out the hyperfine field of that order, which would split it.", "The remaining notes are on the crystal's structure and ground state.", "The magnetic orders were compared without spin–orbit coupling, which is strong on Ru, and can change which is lowest.", "r²SCAN can give a metal moments that are too large, or that the real one lacks, and can choose the wrong order."], "caution": "Some of these results are doubtful; see the notes after them.", "values": {"sites": {"La": {"Vzz_1e21_V_per_m2": -0.33, "asymmetry": 0.5, "isotope": "139La", "quadrupole_coupling_size_MHz": 1.63, "highest_NQR_line_MHz": 0.34}, "Ru": {"Vzz_1e21_V_per_m2": -5.92, "asymmetry": 0.0, "isotope": "101Ru", "quadrupole_coupling_size_MHz": 65.9, "highest_NQR_line_MHz": 19.8}, "Pt1": {"Vzz_1e21_V_per_m2": null}, "Pt2": {"Vzz_1e21_V_per_m2": null}, "As1": {"Vzz_1e21_V_per_m2": -5.71, "asymmetry": 0.0, "Vzz_axis": "along c", "isotope": "75As", "quadrupole_coupling_size_MHz": 43.0, "highest_NQR_line_MHz": 21.5}, "As2": {"Vzz_1e21_V_per_m2": -6.83, "asymmetry": 0.0, "Vzz_axis": "along c", "isotope": "75As", "quadrupole_coupling_size_MHz": 51.3, "highest_NQR_line_MHz": 25.7}, "As3": {"Vzz_1e21_V_per_m2": -4.72, "asymmetry": 0.43, "Vzz_axis": "at right angles to c", "isotope": "75As", "quadrupole_coupling_size_MHz": 35.5, "highest_NQR_line_MHz": 18.3}}}, "structure": {"cell": {"a": 4.389, "c": 10.086}, "sites": [["La", "2g", 0, 0.5, 0.2494], ["Ru", "1a", 0, 0, 0], ["Pt", "1b", 0.5, 0.5, 0], ["Pt", "2g", 0, 0.5, 0.6213], ["As", "1c", 0.5, 0.5, 0.5], ["As", "1d", 0, 0, 0.5], ["As", "2g", 0, 0.5, 0.8689]], "relaxed_in": "r²SCAN", "starting_structure": "a calculated one from the Alexandria database"}, "ground_state": {"method": "r²SCAN", "program": "dft", "energy_above_hull_meV_per_atom": 101, "magnetic_order": "antiferromagnetic"}, "notes_on_the_results": {"notes": ["In 10²¹ V/m², Vzz comes out as −9.04 (asymmetry 0.00) at Pt1 and +2.72 (asymmetry 1.00) at Pt2. That isn't given as a value, since it's what is left of large parts that cancel, on which our codes have disagreed.", "By Löwdin's projections, As1's p orbital along the axis of Vzz holds 1.25 electrons, and the two across it 1.14 each on average; As2's p orbital along the axis of Vzz holds 1.26 electrons, and the two across it 1.13 each on average; As3's p orbital along the axis of Vzz holds 1.21 electrons, and the two across it 1.20 each on average. These counts move charge from anions to cations, so they compare only between sites with like neighbours, and to about 0.03 electron. In our tests an imbalance of under 0.2 electron followed the gradient poorly.", "At La and Ru, a coarser mesh of k-points may change the gradient by up to a quarter, or by 0.04 × 10²¹ V/m² where it is small.", "Where the asymmetry is near 1, Vzz's sign and axis say little."]}, "run_times": {"this_property": ["r²SCAN single point with electric field gradients, 2 runs (20 atoms, spin-polarised): 47 s (243 k-points) and 79 s (512 k-points) on 16 vCPUs (AMD EPYC).", "r²SCAN single point (20 atoms, 256 k-points, spin-polarised): 2.4 min on 16 vCPUs (Intel Xeon).", "Together these used 71 vCPU-minutes."]}}